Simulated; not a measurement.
{"property": "adsorption energy", "adsorbate": "pyrrolidine", "adsorbate_name": "pyrrolidine", "adsorbate_formula": "C4H9N", "surface": "α-cristobalite SiO₂(101) with 4.9 single silanols per nm²", "series": ["Adsorption of the secondary amines on α-cristobalite SiO₂(101) with 4.9 single silanols per nm², changing the alkyl groups", "Adsorption of pyrrolidine on the metals, nitrides and oxides that meet in selective deposition, changing the surface"], "definition": "The energy of the slab with one adsorbate, less those of the relaxed clean slab and the free adsorbate, so that a negative one means binding. It has no zero-point, thermal or spin–orbit term.", "method": "Plane-wave PAW DFT, with a dipole correction and Gaussian smearing of 0.01 eV, extrapolated to none. r²SCAN+rVV10 relaxed the slabs at a cutoff of 570 eV with the Γ point. rev-vdW-DF2, RPBE-D3, HSE06-D3 and ωB97M-V are self-consistent single points on those structures, at 510 eV (570 for ωB97M-V). D3 is the dftd3 library's, with zero damping for RPBE and Becke–Johnson damping for HSE06. The free adsorbate is in a box, at Γ, relaxed from a conformer that the learned potential OrbMol chose. The DFT code's cutoffs are the middle of a smooth edge, and its single points have its search for lower electronic states. The slab's runs have no spin, and that with the adsorbate was tested for a magnetic state.", "slab": "The slab was cut from the bulk crystal, with two sheets of tetrahedra. Its lowest layers are held at the bulk's places, and their cut bonds are capped with H. Its top was annealed with the learned potential PET-MAD-S 1.6, and r²SCAN+rVV10 then chose among several forms. Its cell has 64 O, 32 Si and 16 H, and one adsorbate on one side, which is 0.61 per nm².", "search": "The learned potential PET-MAD with D3 and another learned potential proposed poses from 240 starts and 48 further moves. DFT took a few steps in 10 trials, and went on to relax 4. The search was for the whole molecule, and didn't look for its reactions, whose products may lie much lower. Starts were put in contact, so a barrier may lie between the gas and a structure here.", "known_errors": "Against 14 measured energies of small molecules on hydroxylated silica, r²SCAN+rVV10 failed our check. It missed them by 0.51 eV on average (95% of their mean), mostly binding too strongly, and changes between like cases by 0.30 eV (326%). The other methods' errors in the energies were 83% in rev-vdW-DF2, 78% in RPBE-D3, 101% in HSE06-D3 and 93% in ωB97M-V. All but one of those cases set a powder against the best site of a small patch of glass, which has deep hollows and strained Si. They leave out additions across a Si–O bond, by a rule made after the first results. On quartz, the one crystal, r²SCAN+rVV10's error was 5%. In 76 adsorptions of molecules on silicon and, less often, its oxide and nitride, mostly weak ones, the mean differences from our values corrected to CCSD(T) were 8% (0.05 eV) for r²SCAN+rVV10, 10% for rev-vdW-DF2, 12% for ωB97M-V, 15% for RPBE-D3 and 17% for HSE06-D3. In 70 random cases, two searches that were at least as thorough as this one differed by over 0.05 eV in five (by up to 1.2 eV, or about 50%), and in a sixth only one of them found a minimum with the molecule whole. So a lower structure is missed in a few per cent or more. In 25 cases, 1.3 to 2 times the area moved the energy by 0.02 eV on average (1%), and 0.19 at most. In 27 cases on nine crystalline faces, a slab half as thick again moved it by 0.01 eV on average (1%) and 0.08 at most, but on rutile TiO₂(110) the thickness moved it by up to 0.3 eV (12%).", "adsorption_energy_eV": {"r²SCAN+rVV10": -1.02, "rev-vdW-DF2": -0.99, "RPBE-D3": -0.97, "HSE06-D3": -0.99, "ωB97M-V": -0.92}, "agreement": "The 5 functionals agree on the sign. They span 0.10 eV, or 10% of r²SCAN+rVV10's value.", "log10_of_the_desorption_rate_per_s": {"about": "Only an estimate, which takes the binding energy for the barrier. Its prefactor of 1e16 per second is assumed, and could be off by two or three powers of ten. Each 0.1 eV of error in the energy is about another, and r²SCAN+rVV10 mostly binds too strongly, so the true rate is probably higher, and may lie outside the range. A reaction may come first.", "150 °C": {"r²SCAN+rVV10": 4, "range_over_the_functionals": [4, 5]}, "300 °C": {"r²SCAN+rVV10": 7, "range_over_the_functionals": [7, 8]}}, "in_r²SCAN+rVV10": {"geometry": {"about": "A bond here is a distance within 0.4 Å of the sum of two covalent radii, or 0.3 Å with H.", "binding": "No atom of it is within bonding distance of the surface. It donates 1 hydrogen bond and accepts 1 hydrogen bond.", "hydrogen_bonds_ang": [{"surface O–H···N": 1.41}, {"adsorbate N–H···O": 2.21}], "height_of_its_lowest_N_over_the_outermost_O_ang": 1.27, "its_most_changed_bonds_free_and_adsorbed_ang": {"C–N": [[1.465, 1.48], [1.465, 1.476]]}, "largest_move_in_the_slab_but_for_H_ang": {"O": 0.25}, "shortest_distance_to_its_periodic_images_ang": 9.28}, "parts_of_the_energy_eV": {"straining_the_slab": 0.67, "straining_the_adsorbate": 0.02, "joining_the_two_in_those_shapes": -1.71}, "rVV10's_term_within_the_whole_eV": -0.24, "bader_charges_e": {"net_on_the_adsorbate's_atoms": 0.15, "at_its_closest_bonds_before_and_after": {"surface H (which had bonds to 1 O)": [0.62, 0.61], "adsorbate N (which had bonds to 2 C and 1 H)": [-1.0, -1.06], "adsorbate H (which had bonds to 1 N)": [0.33, 0.41], "surface O (which had bonds to 1 H and 1 Si)": [-1.45, -1.45]}}, "dipole_of_the_free_adsorbate_debye": 1.29, "shift_of_the_vacuum_level_on_adsorption_eV": -0.48, "other_relaxed_structures": [{"binding": "No atom of it is within bonding distance of the surface. It accepts 1 hydrogen bond.", "energy_from_the_same_zero_eV": -0.99}], "structure": {"about": "In Å, from the slab's nearest atom, with z along the outward normal.", "cell_ang": [[12.857, 0.0, 0.0], [-2.052, 12.692, 0.0], [0.0, 0.0, 29.0]], "adsorbate": ["C 3.18 -0.03 1.81", "C 2.31 -0.91 2.73", "C 0.90 -0.84 2.12", "N 1.11 -0.52 0.70", "C 2.22 0.45 0.71", "H 3.99 -0.61 1.37", "H 3.62 0.82 2.34", "H 2.67 -1.94 2.72", "H 2.31 -0.58 3.77", "H 0.32 -0.03 2.56", "H 0.32 -1.76 2.22", "H 1.43 -1.37 0.23", "H 2.67 0.53 -0.28", "H 1.79 1.43 0.95"], "nearest_atoms_of_the_slab": ["H 0.00 0.00 0.00", "O 3.07 -2.64 -0.53", "O -0.84 0.42 -0.59", "O 1.89 -1.12 -2.34", "H -0.90 -2.00 -0.80", "O -0.57 -2.90 -0.90", "H 2.92 -3.59 -0.50", "O 4.47 -0.92 -1.93", "Si 3.23 -1.96 -2.00", "O 0.73 2.21 -1.89", "O 3.25 2.41 -2.58", "Si -0.53 1.19 -1.96", "Si 1.77 3.00 -2.84", "Si 4.80 2.79 -2.37", "Si 0.72 -1.11 -3.47", "O 5.64 1.41 -2.49", "O 5.04 3.47 -0.91"]}}, "orbital_levels_from_the_vacuum_eV": {"about": "A thin slab's edges differ from a thick crystal's, and may be those of either face. An empty level within 1.2 eV of the vacuum is left out.", "r²SCAN+rVV10": {"clean_slab_over_the_whole_zone": {"highest_filled": -8.31, "lowest_empty": -1.59}, "free_adsorbate": {"highest_filled": -5.47}, "with_the_adsorbate_on_the_mesh": {"highest_filled": -6.74, "shares_of_those_on_the_adsorbate": [0.61]}}, "HSE06": {"clean_slab_over_the_whole_zone": {"highest_filled": -9.17, "lowest_empty": -1.4}, "free_adsorbate": {"highest_filled": -6.24}, "with_the_adsorbate_on_the_mesh": {"highest_filled": -7.49, "shares_of_those_on_the_adsorbate": [0.63]}}}, "runs_below": "They are those on the slab with its adsorbate, and any that ran out of memory. The references' had like inputs, and are left out with their warnings. The first steps were stopped after six on purpose, which the DFT code can call a failure.", "run_times": ["relaxations with a learned potential, and not DFT (126 atoms): 39 s on one shared H100.", "search for poses with the learned potential PET-MAD-S 1.6.0 and D3 (126 atoms): 2,077 s on 16 vCPUs (AMD EPYC).", "r²SCAN+rVV10 first steps from several poses in the DFT code, 3 runs (126 atoms): 222 to 434 s each on 8 vCPUs (AMD EPYC).", "r²SCAN+rVV10 relaxation, 4 runs (126 atoms): 52 to 1,146 s each on 8 vCPUs (AMD EPYC, Intel Xeon).", "r²SCAN+rVV10 single point, 2 runs (126 atoms): 148 to 265 s each on 8 vCPUs (AMD EPYC, Intel Xeon).", "rev-vdW-DF2 and RPBE single points (126 atoms): 53 s on 8 vCPUs (Intel Xeon).", "HSE06 single point (126 atoms): 12 s on one H200.", "ωB97M-V single point (126 atoms): 23 s on one H200."]}